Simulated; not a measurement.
{"formula": "Bi4SnTe7", "space_group": "P-3m1", "property": "dielectric response", "method": {"name": "r²SCAN perturbation theory for the field, and r²SCAN+rVV10 finite displacements for the vibrations, at 0 K", "program": "dft", "known_error": "In our tests of r²SCAN on salts of Pb or Bi, without spin–orbit coupling, the static permittivity was typically 17% from the measured one and up to 68% (12 crystals), and the electronic permittivity was typically 26% too low where it was over 10 (6 crystals)."}, "notes": ["The indices and the reflectance, at normal incidence, hold well below the gap and above the vibrations, and the polarisability is by Clausius and Mossotti's relation. A single permittivity is a mean over directions, and the single index and the reflectance follow from the mean electronic permittivity. The principal indices are listed lowest first, and the birefringence is their spread.", "Tensors have x along a and y in the plane of a and b, and a Born tensor is that of the atom at its site's listed position, with a row for each direction of the field. An element's sites are numbered in the structure's order.", "The listed frequencies are harmonic, at Γ and transverse, with each degenerate set given once. Stability away from Γ wasn't calculated.", "The remaining notes are on the crystal's structure and ground state.", "Without spin–orbit coupling, the gap in r²SCAN+rVV10 of a compound of Pb, Bi or Po can be far wider than the real one, as it is in PbTe and Bi₂Te₃.", "With spin–orbit coupling a gap in r²SCAN+rVV10 is usually too narrow, so it needn't be nearer the real one than the gap without."], "caution": "Some of these results are doubtful; see the notes after them.", "structure": {"cell": {"a": 4.407, "c": 24.574}, "sites": [["Bi", "2d", "1/3", "2/3", 0.159], ["Bi", "2d", "1/3", "2/3", 0.4172], ["Sn", "1a", 0, 0, 0], ["Te", "1b", 0, 0, 0.5], ["Te", "2c", 0, 0, 0.2281], ["Te", "2d", "1/3", "2/3", 0.6523], ["Te", "2d", "1/3", "2/3", 0.9246]], "relaxed_in": "r²SCAN+rVV10", "starting_structure": "a calculated one from the Materials Project"}, "values": {"static_permittivity": 105, "electronic_permittivity": 27.3, "ionic_permittivity": 78.1, "refractive_index": 5.23, "principal_refractive_indices": [4.55, 5.533, 5.533], "birefringence": 0.983, "reflectance_below_the_gap": 0.461, "electronic_polarisability_Å3_per_formula_unit": 88.6, "static_permittivity_tensor": [[144, 0, 0], [0, 144, 0], [0, 0, 28.7]], "electronic_permittivity_tensor": [[30.6, 0, 0], [0, 30.6, 0], [0, 0, 20.7]], "born_charges_e": [{"site": "Bi1", "mean": 6.6, "tensor": [[8.17, 0, 0], [0, 8.17, 0], [0, 0, 3.46]]}, {"site": "Bi2", "mean": 6.14, "tensor": [[7.47, 0, 0], [0, 7.47, 0], [0, 0, 3.48]]}, {"site": "Sn", "mean": 5.59, "tensor": [[6.46, 0, 0], [0, 6.46, 0], [0, 0, 3.86]]}, {"site": "Te1", "mean": -5.62, "tensor": [[-6.02, 0, 0], [0, -6.02, 0], [0, 0, -4.82]]}, {"site": "Te2", "mean": -3.81, "tensor": [[-5.11, 0, 0], [0, -5.11, 0], [0, 0, -1.19]]}, {"site": "Te3", "mean": -3.33, "tensor": [[-4.47, 0, 0], [0, -4.47, 0], [0, 0, -1.05]]}, {"site": "Te4", "mean": -5.6, "tensor": [[-6.29, 0, 0], [0, -6.29, 0], [0, 0, -4.22]]}], "infrared_active_frequencies_cm-1": [15, 22, 53, 60, 74, 82, 103, 108, 111, 126, 141, 142], "permittivity_that_each_adds": [0.79, 0.0, 31.6, 41.4, 1.11, 0.43, 0.4, 0.05, 1.22, 0.98, 0.01, 0.01], "other_optical_frequencies_cm-1": [27, 38, 41, 59, 93, 103, 108, 113, 144, 145], "highest_polar_longitudinal_frequency_cm-1": 143}, "ground_state": {"method": "r²SCAN+rVV10", "program": "dft", "energy_above_hull_meV_per_atom": 1, "magnetic_order": "none"}, "notes_on_the_results": {"notes": ["The least direct gap is only 0.66 eV in r²SCAN, whose gaps are usually too narrow, and spin–orbit coupling is left out, so the electronic permittivity and the figures that follow from it may be far off.", "Of the 78.1 that the ions add to the mean permittivity, 41.4 comes from the vibration at 60 cm⁻¹ (kinetic energy 58% Sn and 33% Te) and 31.6 from that at 53 cm⁻¹ (47% Te, 43% Bi and 10% Sn). The lowest vibration that adds 0.1 or more is at 15 cm⁻¹ (56% Bi and 37% Te), and adds 0.79. The polar vibrations' mean frequency, weighted by what each adds and taken over inverse squares, is 54 cm⁻¹.", "The lowest optical vibration's kinetic energy is 56% Bi and 37% Te, and the highest one's 53% Te and 47% Bi.", "The lowest frequency is too near zero to tell whether the crystal would distort, since for such a vibration a real one under 20 cm⁻¹ can't be told from an imaginary one.", "Spin–orbit coupling closes the gap in r²SCAN+rVV10, so these values, which leave it out, may be far off.", "The structure's symmetry forbids piezoelectricity."]}, "run_times": {"this_property": ["r²SCAN+rVV10 finite-difference Γ-point phonons with their ground state (12 atoms, 144 k-points): 2.5 min on 16 vCPUs (AMD EPYC).", "r²SCAN DFPT permittivity and Born charges with their ground state (12 atoms, 144 k-points, 288-point k-mesh for the density and further k-points of its own for the field's response): 96 s on 16 vCPUs (AMD EPYC).", "Together these used 65 vCPU-minutes."]}}